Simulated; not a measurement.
{"property": "capture of carriers at a defect's level", "host": "SiGe, ordered as zinc blende (the real alloy is random)", "formula": "SiGe", "space_group": "F-43m", "defect": "a vacancy of Ge", "symbol": "v_Ge", "level": "(-2/-3)", "method": "Every value is calculated by DFT, and not measured, in our plane-wave PAW DFT code. Each is under its method's name: the screened hybrid HSE06; DD-r²SCAN, which is r²SCAN with a share of 1/ε∞ = 0.081 of unscreened exact exchange; the middle-range hybrid HISS; or plain r²SCAN, whose gap is too narrow. The cell has 216 sites, on r²SCAN's lattice, with a shifted 2×2×2 k-mesh and smooth cutoffs centred on 360 eV (HSE06 and HISS) and 390 eV (DD-r²SCAN and r²SCAN). The defect's runs and the band edges take large frozen cores for Ge. Each charge's start came from a search of many sites, shapes and spins in r²SCAN and HSE06, on an earlier build. HSE06 relaxed those starts. To find two states that a downhill path joins, one charge's structure is then given the other charge and relaxed. Each method relaxed both states at those spins, and followed each along the line through the minima, with closed shells kept unpolarised. Lower electronic states were searched for at both minima's structures, and not at the other points. The points take a looser SCF tolerance than the default, which moved a test's energy by under 0.2 meV. Where the carrier leaves its orbital on the defect, the difference of the two curves is extended as a straight line. Levels have Kumagai and Oba's correction (Phys. Rev. B 89, 195205), and count from that method's own band edges. Cross-sections follow Alkauskas, Yan and Van de Walle (Phys. Rev. B 90, 075202), on each method's anharmonic curves. All take HSE06's electron–phonon coupling with the bands within 26 meV of the edge, uncorrected for the cell's charge, and a point charge's Sommerfeld factor at HSE06's harmonic mean mass. That analysis is by our own code. There is no spin–orbit coupling, dispersion term, vibrational entropy or narrowing of the gap by vibrations.", "lab_check": {"result": "This kind missed most of the marks that were set before it was compared with measurements. Only its levels passed. The figures are HSE06's, mostly for Si, Ge and GaN, and no gate oxide or silicon nitride was checked.", "levels": "Passed in HSE06 and DD-r²SCAN, and missed in the other two. 55 of 57 were found, and missed by 0.13 eV on average (10% of the gap), and by up to 0.67. DD-r²SCAN's missed by 0.13, HISS's by 0.18 and r²SCAN's by 0.28. Differences within a host missed by 0.14 eV, which is 90% of their mean size, though those over 0.2 eV had the right sign in 93% of pairs. The only three in oxides (Ga₂O₃ and ZnO) were all about 0.4 eV too shallow (34 to 71% of their depth). HSE06's gaps of GaN and AlN are 8% too narrow, and the other hybrids' 5 to 16% too wide. Oxides' gaps may be further off.", "relaxation_energies": "Missed. 20 were too large by 0.17 eV on average (53% of the measured mean), as an offset and not a factor, and the other hybrids' were larger still. In GaN about 0.07 eV of that comes from how the measured ones are defined. Changes within a host were good to 28%, and those over 0.1 eV had the right sign in 96% of pairs. Ten phonon energies were 37% too low, largely as they leave out the ions beyond the cell.", "light": "Missed. All 16 energies were too low, by 0.45 eV on average (17%; DD-r²SCAN's missed by 12% and HISS's by 11%) and by up to 1.3 in ZnO, though changes over 0.2 eV within a host all had the right sign. Ten widths in GaN were within 11% on average, but their order was unreliable.", "cross_sections": "Missed badly. 30 of 44 got a value. The 16 that release under three times their relaxation energy were off by a median factor of 10, and by up to 10⁵. The other 14 were off by a median factor of about 6,000, and by up to 10¹⁰ or more, nearly all too low, as were all 7 at attractive centres.", "barriers": "Missed. The cross-sections' own had a value for only 11, which missed by 0.02 eV on average, or as much as their size. Of the 16 classical barriers on the curves, 8 were under 0.1 eV, and the rest were 0.12 to 2.3 eV. So a high barrier or a small cross-section here doesn't show that the real capture is slow."}, "known_error": "A random sample, of 69 levels of 25 defects, was repeated in HSE06 in a cell about twice as large, at one k-point. In gaps over 2 eV the levels moved by 0.3% of the gap on average, the relaxation energies by 1.5% of their mean and the barriers by 5% of theirs. In narrower gaps those were 1.3%, 7% and 27%, the last mostly in a few cases. Cross-sections typically moved under twofold, but at worst by over 10⁵ (in Ge). By the later, fuller set of those repeats, about one in nine distances between the minima, and one in seven Huang–Rhys factors, moved by 10% or more. Searching 26 crossings in all coordinates changed their barriers by about 20% of their mean, and lowered 5 by over 0.1 eV. In a small cell, VASP's HSE06 repeated 172 sums of the two relaxation energies to 0.3% of their mean in the wider gaps, and to 0.5% in the narrower. In one more it ended in another electronic state, and was 55% higher. A barrier that rests on an extended curve is rough. Searching 61 defects again, with three times the random moves, found a lower state at 7 of their 183 stable charges (4%).", "definitions": "Q is the mass-weighted distance along the straight line from the higher charge's minimum (x = 0) to the lower's (x = 1). A charge's relaxation energy is its energy at the other's structure above its own minimum. Its phonon energy is from the cell's curvature along Q about that minimum, and its Huang–Rhys factor counts the phonons in its relaxation. A barrier on the curves is the least classical energy at which the two states meet, with the carrier at its band's edge. Tunnelling or a crossing off the line can make a real activation energy far lower, and a repulsive centre's field adds to it. Marcus's is (released − λ)²/4λ, for the mean relaxation energy λ, where the two are within twofold. A capture is inverted if it releases more than the final charge's relaxation energy. Light's energies are vertical ones, between the level and that band's edge. They're given where they lie in the gap and both charges keep the carrier on the defect, and don't show that it glows. A width is at half height, for a Gaussian. It takes one vibration along the line for all those in the cell, and so is narrower than they would give wherever soft and stiff ones both take part. A cross-section is for direct capture by many phonons alone, into one final structure, and is the coefficient over √(3kT/m), with the density-of-states mass. It leaves out capture through excited or hydrogen-like states, other vibrations, Auger capture and light, so a real one can be far larger. The carrier is taken to be in its band, though many oxides trap holes by themselves. A host's atom between the sites, with an empty site beside it, has sometimes just swung aside by about 1 Å, with its bonds whole. A small v is a vacancy.", "notes_with_values_in_HSE06_unless_they_name_another_method": ["Some of these results are doubtful; see the notes after them."], "band_gap_eV": {"HSE06": 1.09, "DD-r²SCAN": 1.1, "HISS": 1.35, "r²SCAN": 0.77}, "level_above_valence_band_eV": {"HSE06": 0.45, "DD-r²SCAN": 0.42, "HISS": 0.59, "r²SCAN": 0.25}, "distance_between_the_minima_u½Å": {"HSE06": 11.61, "DD-r²SCAN": 11.81, "HISS": 12.21, "r²SCAN": 11.5}, "longest_move_of_an_atom_Å": {"HSE06": 1.75, "DD-r²SCAN": 1.86, "HISS": 1.99, "r²SCAN": 1.78}, "states": [{"charge": -2, "net_spin_μB": 2, "structure_in_HSE06": "A 4-fold site of Ge is empty."}, {"charge": -3, "net_spin_μB": 1, "structure_in_HSE06": "One Si lies on a 4-fold site of Ge, with 3 Si at 2.37 Å. A 4-fold site of Si is empty, 2.19 Å from the Si.", "relaxation_energy_eV": {"HSE06": 0.79, "DD-r²SCAN": 0.85, "HISS": 0.98, "r²SCAN": 0.76}}], "electron_capture": {"reaction": "v_Ge(-2) + e⁻ → v_Ge(-3)", "centre": "repulsive", "energy_released_eV": {"HSE06": 0.64, "DD-r²SCAN": 0.68, "HISS": 0.76, "r²SCAN": 0.53}}, "hole_capture": {"reaction": "v_Ge(-3) + h⁺ → v_Ge(-2)", "centre": "attractive", "energy_released_eV": {"HSE06": 0.45, "DD-r²SCAN": 0.42, "HISS": 0.59, "r²SCAN": 0.25}}, "agreement_between_methods": {"the_level_lies": {"in the gap's lower half": "HSE06, DD-r²SCAN, HISS and r²SCAN"}}, "atoms_in_HSE06": {"orbital_that_takes_the_carrier": "By Löwdin's projections at x = 0.1 and one k-point, which can make like atoms differ, it has 25% on Si4 (mostly p), 17% on Si2 (mostly p) and 6% on Ge2 (mostly p), and 12% on the half of the atoms that is furthest from the defect.", "bonds_and_near_distances_that_change_most_Å_from_-2_to_-3": ["Si1–Si4 3.318 → 2.373", "Si2–Si1 3.317 → 2.374", "Ge4–Si1 2.436 → 3.375", "Ge3–Si1 2.436 → 3.371", "Ge1–Si1 2.507 → 3.375", "Si1–Si3 3.042 → 2.373"], "columns": "atom | place at x = 0, in Å from the defect's middle | move to x = 1, in Å | moments at x = 0 and 1, in μB", "nearest_atoms": ["Si1 | -1.26 1.07 -1.07 | 1.13 -0.94 0.95 | 0.22 0.36", "Si2 | 1.26 -1.08 -1.08 | 0.03 -0.22 -0.30 | 0.22 0.04", "Si3 | -1.26 -1.08 1.08 | -0.12 -0.22 0.22 | 0.22 0.04", "Si4 | 1.26 1.08 1.08 | 0.03 0.30 0.22 | 0.22 0.04", "Ge1 | -0.05 2.63 -2.63 | -0.14 -0.11 0.11 | 0.07 0.04", "Ge2 | 0.05 -2.63 -2.63 | -0.08 -0.10 -0.17 | 0.07 0.00", "Ge3 | -2.74 2.70 -0.03 | 0.23 -0.19 -0.16 | 0.03 0.04", "Ge4 | -2.74 0.03 -2.70 | 0.23 0.17 0.18 | 0.03 0.04"]}, "host_crystal": {"primitive_cell_Å": ["2.7734 -2.7734 0.0000", "-2.7734 0.0000 -2.7734", "2.7734 2.7734 0.0000"], "supercell_matrix": [[3, 6, 3], [3, 0, 3], [3, 0, -3]], "nearest_image_Å": 16.6, "means_over_directions_in_HSE06": {"optical_permittivity": 12.37, "static_permittivity": 12.4}, "masses_of_one_band_and_valley_in_HSE06": {"electron": {"density_of_states": 0.33, "harmonic_mean": 0.26}, "hole": {"density_of_states": 0.46, "harmonic_mean": 0.16}}}, "notes_on_the_results": {"notes_with_values_in_HSE06_unless_they_name_another_method": ["The search for starts, in HSE06 or r²SCAN, met a state well under its own lowest v_Ge(-2), at this charge or another, in which the host had rearranged further or another defect had formed. That state wasn't taken as a start.", "v_Ge(-2) has parallel spins that are shared among several atoms, which a hybrid's single determinant may favour too much.", "The search for starts, in HSE06 or r²SCAN, met a state well under its own lowest v_Ge(-3), at this charge or another, in which the host had rearranged further or another defect had formed. That state wasn't taken as a start.", "In v_Ge(-3) an atom has taken another's site.", "In HSE06, DD-r²SCAN, HISS and r²SCAN the two states didn't keep one localised orbital and their own minima along the line, so there are no curves."]}, "run_times": ["HSE06 relaxation and search for lower electronic states in our DFT code, 3 runs (215 atoms): 51 to 110 s each on one H200.", "HSE06 in our DFT code: both charges' relaxations, the points of both curves, and the searches for lower electronic states (215 atoms): 748 s on one H200.", "HSE06 relaxation of the perfect supercell, and band edges in the primitive cell, in our DFT code (216 atoms): 20 s on one H200.", "HSE06 electron–phonon couplings with the band edges in our DFT code (215 atoms): 352 s on one H200.", "DD-r²SCAN in our DFT code: both charges' relaxations, the points of both curves, and the searches for lower electronic states (215 atoms): 1,102 s on one H200.", "DD-r²SCAN relaxation of the perfect supercell, and band edges in the primitive cell, in our DFT code (216 atoms): 28 s on one H200.", "HISS in our DFT code: both charges' relaxations, the points of both curves, and the searches for lower electronic states (215 atoms): 664 s on one H200.", "HISS relaxation of the perfect supercell, and band edges in the primitive cell, in our DFT code (216 atoms): 24 s on one H200.", "r²SCAN in our DFT code: both charges' relaxations, the points of both curves, and the searches for lower electronic states (215 atoms): 3,611 s on 32 vCPUs (AMD EPYC).", "r²SCAN relaxation of the perfect supercell, and band edges in the primitive cell, in our DFT code (216 atoms): 45 s on 32 vCPUs (AMD EPYC)."]}